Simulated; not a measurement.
{"formula": "Sc2MoIr5B2", "space_group": "P4/mbm", "property": "Bader charges", "method": {"name": "r²SCAN, with Bader's analysis of the density", "program": "our DFT code", "known_error": "In our tests on over 100 crystals, our DFT code's and VASP's mean charges of an element differed by 0.01 e in the median, and by about 0.3 e at most, in perchlorates, where our DFT code's match a calculation with all the electrons."}, "notes": ["Sites are numbered by element in the order of the structure's list, and are given only where an element's atoms differ by 0.05 e or more.", "A Bader charge is not an oxidation state: in a salt it's usually smaller, and in an alloy it also counts how the atoms share the space.", "Our own script averages the atoms' charges, and gives any maximum of the density on a bond between two like atoms of a non-metal or metalloid to those atoms.", "Electrons between the atoms, as in an electride, count as an atom's unless the density has a maximum there.", "The values leave out spin–orbit coupling."], "structure": {"cell": {"a": 9.394, "c": 3.125}, "sites": [["Sc", "4g", 0.1772, 0.6772, 0], ["Mo", "2a", 0, 0, 0], ["Ir", "2c", 0, 0.5, 0.5], ["Ir", "8j", 0.0715, 0.2226, 0.5], ["B", "4g", 0.3797, 0.8797, 0]], "relaxed_in": "r²SCAN", "starting_structure": "a calculated one from the Alexandria database"}, "values": {"mean_charges_e": {"Sc": 1.7, "Mo": 0.89, "Ir": -0.88, "B": 0.04}, "charges_of_unlike_sites_e": {"Ir1": -0.7, "Ir2": -0.92}, "mean_basin_volumes_Å3": {"Sc": 9.5, "Mo": 13.4, "Ir": 18.4, "B": 6.7}}, "ground_state": {"method": "r²SCAN", "program": "our DFT code", "energy_above_hull_meV_per_atom": 87, "magnetic_order": "none"}, "run_times": {"this_property": ["Our DFT code, r²SCAN single point with Bader charges (20 atoms, 324 k-points): 29 s on 16 vCPUs (Intel Xeon)."]}}